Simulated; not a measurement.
{"series": "recombinative desorption, as the cover of the other sites changes (reaction: H* + H* → H₂(g); crystal: Si; face: (001)-2×1; at neighbouring atoms of two dimers in one row (Si–H and Si–H))", "what_changes": "the cover of the other sites", "about": "These values are gathered from the members' own records, and the series may have further members that aren't given here. A pair of members is compared in the methods that have both. The methods disagree on it if two put it in opposite orders, each by more than any stated margin, and it's otherwise too close to tell if one is within that margin. Signs are counted likewise. A percentage is null where the mean size is within the margin. Agreement between methods doesn't show that they're right.", "quantities": [{"quantity": "the barrier from the lowest earlier minimum on the surface to the saddle, in eV", "methods_and_checks": ["Plane-wave PAW DFT on slabs in the DFT code, with no zero-point terms. A learned potential proposed the structures, r²SCAN+rVV10 converged them, and any other method is a single point on those. This sort of step missed our check against measurements. Against 6 measured barriers to the desorption of H₂ from Si, Ge and diamond, and of HCl and HBr from Ge, with zero-point terms added and the lowest of our mechanisms for each, r²SCAN+rVV10 was off by 0.33 eV on average (15% of their mean size), and too high in 4. On the same structures the error was 0.34 eV (15%) in HSE06-D3(BJ), 0.43 eV (19%) in rev-vdW-DF2, 0.49 eV (21%) in RPBE. Of 8 differences over 0.3 eV between those cases, r²SCAN+rVV10 had the right sign in 8, and was off by 0.63 eV (39%) on average. Most of the references rest on desorption peaks with an assumed prefactor, and are uncertain by about 15%. The largest misses, on diamond, are each for one mechanism. RPBE has no dispersion term, so can put a state that dispersion binds, as it does a large adsorbed molecule, far too high. The methods' agreement is therefore also counted without it."], "members": [{"member": "H", "r²SCAN+rVV10": 2.33, "HSE06-D3(BJ)": 2.31, "rev-vdW-DF2": 2.08, "RPBE": 2.13, "ωB97M-V": 2.84}, {"member": "none", "note": "Its own record lists a doubt. In one of its states a bare dimer is flat, and the methods disagree on what that costs.", "r²SCAN+rVV10": 2.26, "HSE06-D3(BJ)": 2.23, "rev-vdW-DF2": 2.01, "RPBE": 2.06}], "agreement": {"margin": 0.03, "all methods but RPBE": {"on_each_member's_sign": {"agree": 2, "disagree": 0}, "on_each_pair's_order": {"agree": 1, "disagree": 0}}, "all methods": {"on_each_member's_sign": {"agree": 2, "disagree": 0}, "on_each_pair's_order": {"agree": 1, "disagree": 0}}, "HSE06-D3(BJ) against r²SCAN+rVV10": {"on_each_member's_sign": {"agree": 2, "disagree": 0}, "on_each_pair's_order": {"agree": 1, "disagree": 0}, "mean_difference": -0.025, "mean_absolute_difference_as_percent_of_the_mean_size": 1.1, "mean_absolute_difference_in_changes_between_members_as_percent_of_their_mean_size": 14.3}, "rev-vdW-DF2 against r²SCAN+rVV10": {"on_each_member's_sign": {"agree": 2, "disagree": 0}, "on_each_pair's_order": {"agree": 1, "disagree": 0}, "mean_difference": -0.25, "mean_absolute_difference_as_percent_of_the_mean_size": 10.9, "mean_absolute_difference_in_changes_between_members_as_percent_of_their_mean_size": 0.0}, "RPBE against r²SCAN+rVV10": {"on_each_member's_sign": {"agree": 2, "disagree": 0}, "on_each_pair's_order": {"agree": 1, "disagree": 0}, "mean_difference": -0.2, "mean_absolute_difference_as_percent_of_the_mean_size": 8.7, "mean_absolute_difference_in_changes_between_members_as_percent_of_their_mean_size": 0.0}}}, {"quantity": "the largest rise on the whole way from the reactants to the products, any desorption included, in eV", "methods_and_checks": ["Plane-wave PAW DFT on slabs in the DFT code, with no zero-point terms. A learned potential proposed the structures, r²SCAN+rVV10 converged them, and any other method is a single point on those. This sort of step missed our check against measurements. Against 6 measured barriers to the desorption of H₂ from Si, Ge and diamond, and of HCl and HBr from Ge, with zero-point terms added and the lowest of our mechanisms for each, r²SCAN+rVV10 was off by 0.33 eV on average (15% of their mean size), and too high in 4. On the same structures the error was 0.34 eV (15%) in HSE06-D3(BJ), 0.43 eV (19%) in rev-vdW-DF2, 0.49 eV (21%) in RPBE. Of 8 differences over 0.3 eV between those cases, r²SCAN+rVV10 had the right sign in 8, and was off by 0.63 eV (39%) on average. Most of the references rest on desorption peaks with an assumed prefactor, and are uncertain by about 15%. The largest misses, on diamond, are each for one mechanism. RPBE has no dispersion term, so can put a state that dispersion binds, as it does a large adsorbed molecule, far too high. The methods' agreement is therefore also counted without it."], "members": [{"member": "H", "r²SCAN+rVV10": 2.33, "HSE06-D3(BJ)": 2.33, "rev-vdW-DF2": 2.24, "RPBE": 2.13, "ωB97M-V": 2.84}, {"member": "none", "note": "Its own record lists a doubt. In one of its states a bare dimer is flat, and the methods disagree on what that costs.", "r²SCAN+rVV10": 2.26, "HSE06-D3(BJ)": 2.23, "rev-vdW-DF2": 2.01, "RPBE": 2.06}], "agreement": {"margin": 0.03, "all methods but RPBE": {"on_each_member's_sign": {"agree": 2, "disagree": 0}, "on_each_pair's_order": {"agree": 1, "disagree": 0}}, "all methods": {"on_each_member's_sign": {"agree": 2, "disagree": 0}, "on_each_pair's_order": {"agree": 1, "disagree": 0}}, "HSE06-D3(BJ) against r²SCAN+rVV10": {"on_each_member's_sign": {"agree": 2, "disagree": 0}, "on_each_pair's_order": {"agree": 1, "disagree": 0}, "mean_difference": -0.015, "mean_absolute_difference_as_percent_of_the_mean_size": 0.7, "mean_absolute_difference_in_changes_between_members_as_percent_of_their_mean_size": 42.9}, "rev-vdW-DF2 against r²SCAN+rVV10": {"on_each_member's_sign": {"agree": 2, "disagree": 0}, "on_each_pair's_order": {"agree": 1, "disagree": 0}, "mean_difference": -0.17, "mean_absolute_difference_as_percent_of_the_mean_size": 7.4, "mean_absolute_difference_in_changes_between_members_as_percent_of_their_mean_size": 228.6}, "RPBE against r²SCAN+rVV10": {"on_each_member's_sign": {"agree": 2, "disagree": 0}, "on_each_pair's_order": {"agree": 1, "disagree": 0}, "mean_difference": -0.2, "mean_absolute_difference_as_percent_of_the_mean_size": 8.7, "mean_absolute_difference_in_changes_between_members_as_percent_of_their_mean_size": 0.0}}}, {"quantity": "the reaction energy, in eV", "methods_and_checks": ["Plane-wave PAW DFT on slabs in the DFT code, with no zero-point terms. A learned potential proposed the structures, r²SCAN+rVV10 converged them, and any other method is a single point on those. This sort of step missed our check against measurements. Against 6 measured barriers to the desorption of H₂ from Si, Ge and diamond, and of HCl and HBr from Ge, with zero-point terms added and the lowest of our mechanisms for each, r²SCAN+rVV10 was off by 0.33 eV on average (15% of their mean size), and too high in 4. On the same structures the error was 0.34 eV (15%) in HSE06-D3(BJ), 0.43 eV (19%) in rev-vdW-DF2, 0.49 eV (21%) in RPBE. Of 8 differences over 0.3 eV between those cases, r²SCAN+rVV10 had the right sign in 8, and was off by 0.63 eV (39%) on average. Most of the references rest on desorption peaks with an assumed prefactor, and are uncertain by about 15%. The largest misses, on diamond, are each for one mechanism. RPBE has no dispersion term, so can put a state that dispersion binds, as it does a large adsorbed molecule, far too high. The methods' agreement is therefore also counted without it."], "members": [{"member": "H", "r²SCAN+rVV10": 2.31, "HSE06-D3(BJ)": 2.33, "rev-vdW-DF2": 2.24, "RPBE": 2.09, "ωB97M-V": 2.71}, {"member": "none", "note": "Its own record lists a doubt. In one of its states a bare dimer is flat, and the methods disagree on what that costs.", "r²SCAN+rVV10": 1.97, "HSE06-D3(BJ)": 1.86, "rev-vdW-DF2": 1.51, "RPBE": 1.38}], "agreement": {"margin": 0.03, "all methods but RPBE": {"on_each_member's_sign": {"agree": 2, "disagree": 0}, "on_each_pair's_order": {"agree": 1, "disagree": 0}}, "all methods": {"on_each_member's_sign": {"agree": 2, "disagree": 0}, "on_each_pair's_order": {"agree": 1, "disagree": 0}}, "HSE06-D3(BJ) against r²SCAN+rVV10": {"on_each_member's_sign": {"agree": 2, "disagree": 0}, "on_each_pair's_order": {"agree": 1, "disagree": 0}, "mean_difference": -0.045, "mean_absolute_difference_as_percent_of_the_mean_size": 3.0, "mean_absolute_difference_in_changes_between_members_as_percent_of_their_mean_size": 38.2}, "rev-vdW-DF2 against r²SCAN+rVV10": {"on_each_member's_sign": {"agree": 2, "disagree": 0}, "on_each_pair's_order": {"agree": 1, "disagree": 0}, "mean_difference": -0.265, "mean_absolute_difference_as_percent_of_the_mean_size": 12.4, "mean_absolute_difference_in_changes_between_members_as_percent_of_their_mean_size": 114.7}, "RPBE against r²SCAN+rVV10": {"on_each_member's_sign": {"agree": 2, "disagree": 0}, "on_each_pair's_order": {"agree": 1, "disagree": 0}, "mean_difference": -0.405, "mean_absolute_difference_as_percent_of_the_mean_size": 18.9, "mean_absolute_difference_in_changes_between_members_as_percent_of_their_mean_size": 108.8}}}]}